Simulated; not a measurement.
{"formula": "TbRu3B2", "space_group": "P6/mmm", "property": "electric field gradients and quadrupole couplings", "method": {"name": "r²SCAN", "program": "our DFT code", "known_error": "In our tests on 74 crystals, 83 quadrupole couplings of various elements lay typically 10% from the measured ones, and within 25% four times in five, though small ones can be far off."}, "notes": ["The gradients are for atoms at rest. Vzz is the tensor's principal value of largest size. A coupling is the size of eQVzz/h, for the isotope's tabulated quadrupole moment Q (Stone, IAEA, INDC(NDS)-0833, 2021).", "In our tests on five metals of lanthanides with 4f in the core, each relaxed in both codes, our DFT code's and VASP's gradients at atoms other than the lanthanide and Pt differed by up to a quarter, and small ones and their asymmetries by more.", "Any hyperfine field from the 4f moments of Tb is left out.", "The remaining notes are on the crystal's structure and ground state.", "Tb is calculated as trivalent, with its 4f electrons held in the core, so their moment and levels are left out. Its PAW file is pslibrary's, regenerated with an added f projector that was set by agreement with VASP."], "caution": "Some of these results are doubtful; see the notes after them.", "structure": {"cell": {"a": 5.478, "c": 3.018}, "sites": [["Tb", "1a", 0, 0, 0], ["Ru", "3g", 0.5, 0, 0.5], ["B", "2c", "1/3", "2/3", 0]], "relaxed_in": "r²SCAN", "starting_structure": "a measured one from the Crystallography Open Database"}, "values": {"sites": {"Tb": {"Vzz_1e21_V_per_m2": null}, "Ru": {"Vzz_1e21_V_per_m2": -6.7, "asymmetry": 0.81, "isotope": "101Ru", "quadrupole_coupling_size_MHz": 74.5, "highest_NQR_line_MHz": 20.3}, "B": {"Vzz_1e21_V_per_m2": -0.16, "asymmetry": 0.0, "Vzz_axis": "along c", "isotope": "11B", "quadrupole_coupling_size_MHz": 0.159, "highest_NQR_line_MHz": 0.08}}}, "ground_state": {"method": "r²SCAN", "program": "our DFT code", "energy_above_hull_meV_per_atom": 3, "magnetic_order_without_4f_moments": "none"}, "notes_on_the_results": {"notes": ["In 10²¹ V/m², Vzz comes out as +24.1 (asymmetry 0.00) at Tb. That isn't given as a value, since the 4f electrons are frozen as a round shell, which leaves out their own gradient.", "By Löwdin's projections, B's p orbital along the axis of Vzz holds 0.84 electrons, and the two across it 0.84 each on average. These counts move charge from anions to cations, so they compare only between sites with like neighbours, and to about 0.03 electron. In our tests an imbalance of under 0.2 electron followed the gradient poorly.", "At Ru, a coarser mesh of k-points may change the gradient by up to a quarter, or by 0.04 × 10²¹ V/m² where it is small.", "Where the asymmetry is near 1, Vzz's sign and axis say little."]}, "run_times": {"this_property": ["Our DFT code, r²SCAN single point with electric field gradients, 2 runs (6 atoms): 14 s (3,024 k-points) and 26 s (6,075 k-points) on 4 vCPUs (AMD EPYC).", "Our DFT code, r²SCAN single point (6 atoms, 1,296 k-points): 11 s on 4 vCPUs (AMD EPYC).", "Together these used 3.4 vCPU-minutes."]}}